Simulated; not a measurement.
{"material": "amorphous SiO₂/largely crystalline HfO₂ with an oxide layer of Po, at 3.6×10¹⁴ cations/cm²", "family": "thinner and thicker dipole layers between amorphous silica and largely crystalline hafnia", "design": {"dopant": "Po", "codopant": null, "share": 50, "cations": 4}, "added_cations_1e14_per_cm2": {"Po": 3.63}, "method": "Learned potentials made this structure. NEP89 quenched the two films, and PET-MAD relaxed them, and then, with every mass set to 25 u, melted the middle of the stack at 5000 K, held it at 3200 K for 4.5 ps, cooled it to 1400 K in 9 ps and then to 100 K, and relaxed it. r²SCAN at 500 eV (PAW, Γ point, dipole correction) then relaxed it for up to 12 steps, towards 0.12 eV/Å. Atoms tagged 0 stayed where the potentials put them, and those tagged 2 moved as one body. The undoped stacks' and crystalline oxides' values were calculated beforehand in the DFT code, with the same PAW files. A threshold shift is the vacuum step of a blank, which is the same stack with a layer of HfO₂, less this stack's. The blank's layer has as many cations as this one. What HSE06 adds to the blank is taken from a blank with eight. No cell was tested for whether bonds still join the silica to the hafnia.", "check_against_measurements": "At this dose the method failed its check. With La, Al and Y, mean shifts from the blank were 0.165 V off, where predicting no shift gives 0.166, though the three came out in the measured order. From the stack with no layer, which wasn't the check's zero, they were 0.05 V off. The measured values were interpolated or scaled from other doses, and the other elements and quantities are unchecked at this one. No measured shift was compared for Po.", "limits": "There is no silicon channel, gate metal or fixed charge, and the layer was put at the interface by hand. The potentials have no explicit long-range electrostatics. PET-MAD's energies favour large dipoles more than r²SCAN's do, so it probably exaggerates differences between layers. The slab's free faces can set its gap. The melt's height is fixed by an assumed volume for each oxide, which the added thickness mostly repeats.", "note": "This is one small glass. Its step scatters from glass to glass by 0.6 to 1.2 V, depending on the layer, so only the mean of many is a prediction. A state's shares are as the DFT code divides it among the atoms, and another division would give other shares.", "zero_of_the_shifts": "The blank only adds HfO₂ to HfO₂, which should shift nothing, yet its vacuum step lies 0.21 ± 0.05 V from that of the stack with no layer, for an unknown cause. So the zero of these shifts is unsure by about that much, and those from the blank were mostly more negative than the measured ones.", "threshold_shift_of_all_cells_V": {"mean": -0.795, "standard_error": 0.072, "cells": 125, "mean_from_the_stack_with_no_layer": -0.567}, "r2SCAN": {"vacuum_step_hafnia_less_silica_eV": -1.188, "slab_gap_eV": 2.75, "highest_filled_state_shares": {"O": 0.94, "Si": 0.0, "Hf": 0.06, "Po": 0.0}, "lowest_empty_state_shares": {"O": 0.46, "Si": 0.01, "Hf": 0.02, "Po": 0.5}, "threshold_shift_V": 0.675, "largest_force_left_eV_per_angstrom": 0.079, "dopants": {"Po": {"effective_coordination_number": 3.33, "oxygen_bond_angstrom": 2.05, "share_of_its_oxygens_on_Si": 0.15, "share_of_its_oxygens_on_Hf": 0.85}}, "Si_O_Si_bridges": 43, "oxygens_on_one_Si": 11, "O_O_bonds": 0}, "structure_from_the_learned_potentials": {"cell_angstrom": [10.5, 10.5, 28.0], "elements": "O O O Si O O Si O O Si Si Si O O Si Si O Si O Si O Si Si Si O O Si O Si O O O Si Si O O Si O O Si O O Si O O O O O O O O O O Si O Si Si O O Si O O O O O O O O Si O O O O Hf Hf O O O O O O O O Hf Hf O O Hf O O O Hf O O O O Hf Hf O O O O Hf O Hf O O O Hf O Hf Hf O O O O O Hf Hf Hf O O O Hf Hf O O Hf O Hf O O O Hf O Hf O O O O Hf O Hf O O Po O O O Po O O O Po Po O", "tags": "011011110011110001000010000011011101011110111101000011001110011110001010212112212221211212111111112222111222212212111221122122111222221121122211111111111111", "positions_angstrom": [[9.99, 1.163, 5.29], [9.089, 1.213, 9.661], [5.761, 10.408, 12.635], [6.334, 0.602, 7.08], [10.084, 8.426, 9.319], [9.199, 6.399, 10.888], [9.774, 4.874, 10.436], [1.384, 1.241, 9.698], [8.33, 4.993, 7.783], [7.31, 4.896, 9.047], [10.486, 1.979, 9.246], [4.47, 8.543, 9.81], [6.562, 1.52, 10.688], [6.533, 7.924, 16.524], [10.016, 8.405, 7.671], [2.273, 7.023, 6.9], [2.165, 5.665, 6.002], [6.255, 6.612, 11.22], [5.89, 4.426, 8.367], [10.462, 2.546, 6.08], [2.137, 4.033, 8.072], [7.879, 7.685, 5.857], [1.364, 4.049, 12.007], [8.198, 4.75, 6.166], [9.816, 9.944, 7.17], [5.176, 10.099, 6.528], [4.969, 8.501, 6.75], [7.59, 0.715, 6.062], [2.911, 8.268, 14.297], [6.885, 6.291, 9.763], [8.616, 7.689, 7.295], [8.441, 0.897, 12.989], [2.151, 1.206, 11.142], [9.991, 7.81, 10.865], [2.608, 6.528, 8.426], [8.218, 4.164, 10.176], [9.007, 10.452, 5.845], [10.496, 3.352, 10.034], [2.282, 4.737, 10.743], [7.658, 0.492, 9.823], [3.173, 8.382, 12.708], [3.49, 7.952, 6.306], [5.232, 0.585, 11.295], [10.373, 5.33, 15.525], [1.049, 7.626, 11.348], [6.926, 7.47, 12.393], [8.546, 9.016, 5.094], [1.615, 2.448, 12.029], [6.987, 0.029, 8.445], [0.841, 7.789, 6.95], [8.214, 6.169, 5.323], [1.482, 3.083, 5.719], [7.672, 9.672, 10.665], [2.549, 0.476, 15.564], [6.249, 7.796, 6.012], [5.566, 3.624, 6.968], [1.864, 5.224, 9.173], [5.062, 9.995, 10.139], [1.726, 10.292, 11.797], [2.477, 4.132, 6.487], [10.492, 2.224, 7.662], [2.145, 9.585, 14.851], [2.892, 8.762, 10.031], [4.87, 7.347, 10.819], [5.991, 5.13, 11.934], [5.664, 2.043, 7.28], [4.088, 3.887, 6.34], [4.992, 8.235, 8.339], [2.174, 8.754, 11.481], [6.736, 4.058, 5.919], [0.302, 5.595, 9.295], [9.41, 3.754, 5.736], [3.638, 0.35, 20.893], [0.854, 1.968, 17.384], [2.226, 5.606, 21.378], [4.859, 9.682, 17.721], [2.6, 9.078, 19.248], [8.846, 2.108, 22.857], [8.848, 9.104, 22.858], [2.203, 3.768, 16.936], [1.11, 0.357, 21.092], [6.362, 3.858, 21.093], [0.788, 9.107, 22.904], [3.373, 7.305, 18.69], [10.142, 0.356, 22.485], [9.52, 0.896, 16.708], [4.908, 4.577, 17.351], [2.226, 9.106, 21.378], [8.892, 6.978, 17.271], [8.847, 5.608, 22.86], [5.712, 2.722, 13.235], [8.515, 3.863, 18.741], [10.221, 3.502, 17.985], [1.451, 1.641, 15.376], [7.623, 5.616, 19.264], [2.54, 5.584, 19.276], [3.623, 0.331, 18.72], [1.862, 5.265, 15.39], [8.89, 7.351, 20.9], [3.596, 9.104, 22.851], [8.89, 0.352, 20.901], [0.788, 2.107, 22.906], [5.616, 9.694, 15.855], [4.708, 2.133, 18.109], [8.344, 0.917, 15.144], [6.362, 0.359, 21.092], [3.637, 3.854, 20.894], [1.109, 3.856, 21.09], [4.89, 7.356, 22.479], [6.972, 5.586, 15.451], [7.478, 9.108, 21.385], [2.224, 2.108, 21.377], [9.446, 8.682, 12.125], [6.036, 2.107, 22.906], [0.137, 0.779, 18.866], [5.268, 6.914, 18.363], [2.38, 2.146, 19.161], [4.889, 0.356, 22.478], [10.142, 3.856, 22.484], [7.622, 9.317, 12.591], [7.804, 2.041, 19.289], [1.111, 7.356, 21.092], [6.363, 7.358, 21.094], [3.367, 3.845, 18.547], [4.89, 3.856, 22.479], [6.036, 5.606, 22.907], [4.405, 8.119, 15.039], [5.142, 6.364, 16.186], [3.105, 6.508, 16.826], [7.476, 2.108, 21.384], [3.595, 2.105, 22.848], [3.597, 5.608, 22.849], [0.79, 5.605, 22.904], [10.142, 7.356, 22.484], [4.168, 0.623, 15.355], [7.276, 7.416, 18.403], [3.639, 7.352, 20.893], [2.336, 0.355, 17.211], [6.772, 0.865, 16.436], [8.887, 3.855, 20.901], [7.477, 5.607, 21.386], [6.036, 9.109, 22.906], [8.806, 0.434, 18.699], [8.0, 2.822, 14.617], [1.938, 7.033, 14.561], [5.714, 2.831, 16.404], [2.005, 4.48, 13.468], [3.804, 1.418, 11.238], [7.747, 9.202, 19.15], [8.746, 6.581, 15.313], [7.476, 9.627, 14.705], [4.276, 5.085, 14.7], [7.412, 3.475, 17.173], [7.709, 2.783, 12.578], [4.372, 4.238, 12.84], [10.338, 4.58, 12.027]]}, "structure_after_r2SCAN": {"cell_angstrom": [10.5, 10.5, 28.0], "elements": "O O O Si O O Si O O Si Si Si O O Si Si O Si O Si O Si Si Si O O Si O Si O O O Si Si O O Si O O Si O O Si O O O O O O O O O O Si O Si Si O O Si O O O O O O O O Si O O O O Hf Hf O O O O O O O O Hf Hf O O Hf O O O Hf O O O O Hf Hf O O O O Hf O Hf O O O Hf O Hf Hf O O O O O Hf Hf Hf O O O Hf Hf O O Hf O Hf O O O Hf O Hf O O O O Hf O Hf O O Po O O O Po O O O Po Po O", "tags": "011011110011110001000010000011011101011110111101000011001110011110001010212112212221211212111111112222111222212212111221122122111222221121122211111111111111", "positions_angstrom": [[9.99, 1.163, 5.29], [9.102, 1.234, 9.65], [5.907, 10.385, 12.742], [6.334, 0.602, 7.08], [10.128, 8.409, 9.31], [9.242, 6.367, 10.864], [9.812, 4.85, 10.414], [1.427, 1.237, 9.675], [8.33, 4.993, 7.783], [7.31, 4.896, 9.047], [10.516, 1.963, 9.236], [4.45, 8.479, 9.804], [6.59, 1.422, 10.706], [6.81, 7.926, 16.241], [10.016, 8.405, 7.671], [2.273, 7.023, 6.9], [2.165, 5.665, 6.002], [6.19, 6.588, 11.15], [5.89, 4.426, 8.367], [10.462, 2.546, 6.08], [2.137, 4.033, 8.072], [7.879, 7.685, 5.857], [1.444, 4.05, 11.958], [8.198, 4.75, 6.166], [9.816, 9.944, 7.17], [5.176, 10.099, 6.528], [4.969, 8.501, 6.75], [7.59, 0.715, 6.062], [3.119, 8.299, 14.159], [6.912, 6.309, 9.731], [8.616, 7.689, 7.295], [8.605, 0.858, 12.775], [2.185, 1.164, 11.125], [10.071, 7.75, 10.83], [2.608, 6.528, 8.426], [8.236, 4.162, 10.163], [9.007, 10.452, 5.845], [10.516, 3.322, 10.05], [2.342, 4.729, 10.693], [7.699, 0.46, 9.804], [3.291, 8.466, 12.56], [3.49, 7.952, 6.306], [5.308, 0.474, 11.379], [10.645, 5.27, 15.349], [1.145, 7.569, 11.276], [6.863, 7.486, 12.289], [8.546, 9.016, 5.094], [1.713, 2.446, 11.989], [6.987, 0.029, 8.445], [0.841, 7.789, 6.95], [8.214, 6.169, 5.323], [1.482, 3.083, 5.719], [7.841, 9.616, 10.594], [2.862, 0.517, 15.358], [6.249, 7.796, 6.012], [5.566, 3.624, 6.968], [1.886, 5.225, 9.155], [5.202, 9.795, 10.314], [1.66, 10.274, 11.767], [2.477, 4.132, 6.487], [10.492, 2.224, 7.662], [2.365, 9.602, 14.753], [2.895, 8.869, 9.949], [4.746, 7.18, 10.721], [5.966, 5.095, 11.829], [5.664, 2.043, 7.28], [4.088, 3.887, 6.34], [4.992, 8.235, 8.339], [2.192, 8.772, 11.409], [6.736, 4.058, 5.919], [0.32, 5.565, 9.27], [9.41, 3.754, 5.736], [4.108, 0.372, 20.672], [1.238, 2.017, 17.188], [2.696, 5.628, 21.157], [5.28, 9.798, 17.426], [3.047, 9.134, 19.022], [9.317, 2.13, 22.636], [9.318, 9.126, 22.638], [2.598, 3.784, 16.753], [1.581, 0.379, 20.872], [6.832, 3.88, 20.872], [1.259, 9.129, 22.684], [3.735, 7.332, 18.496], [10.612, 0.378, 22.264], [9.856, 0.964, 16.536], [5.277, 4.65, 17.132], [2.697, 9.128, 21.157], [9.195, 7.037, 16.932], [9.318, 5.63, 22.639], [5.965, 2.728, 13.235], [8.928, 3.896, 18.54], [10.647, 3.559, 17.819], [1.771, 1.686, 15.16], [8.043, 5.671, 19.018], [2.951, 5.593, 19.068], [4.051, 0.392, 18.494], [2.148, 5.286, 15.274], [9.36, 7.373, 20.679], [4.067, 9.126, 22.63], [9.36, 0.374, 20.681], [1.258, 2.129, 22.685], [5.925, 9.747, 15.545], [5.144, 2.192, 17.88], [8.721, 0.919, 14.945], [6.833, 0.381, 20.871], [4.107, 3.876, 20.674], [1.579, 3.878, 20.869], [5.36, 7.378, 22.259], [7.22, 5.535, 15.193], [7.948, 9.129, 21.164], [2.695, 2.129, 21.156], [9.564, 8.568, 12.145], [6.506, 2.129, 22.685], [0.603, 0.775, 18.64], [5.617, 6.987, 18.132], [2.818, 2.173, 18.959], [5.36, 0.377, 22.257], [10.612, 3.878, 22.263], [7.753, 9.254, 12.509], [8.253, 2.052, 19.063], [1.582, 7.378, 20.871], [6.833, 7.38, 20.874], [3.791, 3.868, 18.353], [5.36, 3.878, 22.258], [6.507, 5.628, 22.686], [4.643, 8.155, 14.814], [5.431, 6.415, 15.953], [3.414, 6.555, 16.636], [7.947, 2.13, 21.164], [4.065, 2.126, 22.627], [4.067, 5.63, 22.628], [1.26, 5.627, 22.683], [10.612, 7.378, 22.263], [4.45, 0.647, 15.06], [7.626, 7.451, 18.139], [4.109, 7.374, 20.672], [2.739, 0.444, 17.005], [7.068, 0.955, 16.049], [9.357, 3.877, 20.681], [7.947, 5.629, 21.166], [6.507, 9.131, 22.685], [9.268, 0.432, 18.533], [8.429, 2.844, 14.395], [2.163, 7.052, 14.426], [6.137, 2.94, 16.192], [2.187, 4.492, 13.352], [3.856, 1.27, 11.276], [8.181, 9.197, 18.907], [9.03, 6.469, 15.042], [7.896, 9.582, 14.574], [4.459, 5.065, 14.517], [7.828, 3.542, 16.969], [7.9, 2.727, 12.443], [4.496, 4.082, 12.751], [10.409, 4.57, 12.01]]}, "run_times": ["melt and quench of 2 cells with the learned potential PET-MAD, 64 runs (156 atoms): 1,996 to 5,693 s each on 4 vCPUs (AMD EPYC, Intel Xeon).", "r²SCAN relaxation, 128 runs (156 atoms): 351 to 2,498 s each on 16 vCPUs (AMD EPYC, Intel Xeon).", "HSE06 single point, 4 runs (156 atoms): 860 to 1,402 s each on 16 vCPUs (AMD EPYC, Intel Xeon)."]}